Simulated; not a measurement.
{"formula": "LuNiSn", "space_group": "Pnma", "property": "Mössbauer parameters", "of": {"nucleus": "119Sn"}, "method": {"name": "r²SCAN", "program": "dft", "known_error": "In our tests its isomer shifts missed 27 measured ones by 0.12 mm/s on average, and its splittings were typically a quarter off, and too large for tin(II)."}, "notes": ["The parameters are for atoms at rest. Velocities are for the γ ray of 23.87 keV. The splitting has the sign of eQVzz, for the excited level's tabulated quadrupole moment Q of −132 mb (Stone, IAEA, INDC(NDS)-0833, 2021).", "The isomer shift is against CaSnO₃ or SnO₂, from the density at the nucleus by a straight line that is fitted to the measured shifts of 27 sites. How well it ranks similar crystals hasn't been tested.", "Spin–orbit coupling is left out, which can move the gradients at and beside Lu and Sn. In our tests it moved some heavy elements' by next to nothing, and Bi's in Bi₂Se₃ by over half."], "caution": "The crystal's structure or ground state is in some doubt; see the notes after the results.", "structure": {"cell": {"a": 6.927, "b": 4.391, "c": 7.571}, "sites": [["Lu", "4c", 0.0124, 0.25, 0.2022], ["Ni", "4c", 0.2966, 0.25, 0.9149], ["Sn", "4c", 0.1906, 0.25, 0.5868]], "relaxed_in": "r²SCAN", "starting_structure": "a calculated one from the Materials Project"}, "values": {"sites": {"Sn": {"isomer_shift_mm_per_s": 1.6, "quadrupole_splitting_mm_per_s": -0.9, "Vzz_1e21_V_per_m2": 10.8, "asymmetry": 0.06, "Vzz_axis": "at 85° to its shortest bond (to Ni)"}}}, "ground_state": {"method": "r²SCAN", "program": "dft", "energy_above_hull_meV_per_atom": 0, "magnetic_order": "none"}, "notes_on_the_results": {"notes": ["By Löwdin's projections, Sn's valence shell holds 1.30 s and 3.24 p electrons, of which the p orbital along the axis of Vzz holds 1.03 electrons, and the two across it 1.10 each on average. These counts move charge from anions to cations, so they compare only between sites with like neighbours, and to about 0.03 electron. In our tests an imbalance of under 0.2 electron followed the gradient poorly. In a few test crystals an s electron was worth about +3.6 mm/s of shift, and a p electron −0.4.", "The remaining notes are on the crystal's structure and ground state.", "Learned potentials relaxed some other structures of this formula and put them higher, and DFT didn't calculate them, so one may still be lower."]}, "run_times": {"this_property": ["r²SCAN single point with electric field gradients, 2 runs (12 atoms): 19 s (400 k-points) and 34 s (840 k-points) on 16 vCPUs (AMD EPYC).", "r²SCAN single point (12 atoms, 400 k-points): 25 s on 16 vCPUs (AMD EPYC).", "Together these used 21 vCPU-minutes."]}}